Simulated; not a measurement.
{"formula": "MnRhO4", "space_group": "Cmmm", "property": "plasma frequency and Fermi velocity", "method": {"name": "r²SCAN+U (U = 1.7 eV on Mn)", "program": "The DFT code and BoltzTraP2 26.3.1", "known_error": "In our tests on 28 metals, its plasma frequencies missed the measured ones by 13% in the median and were mostly too high, most of all in the magnets Fe and FeSn, at 1.7 and 2.6 times the measured."}, "notes": ["BoltzTraP2 interpolated the bands from 540 irreducible k-points. The sums over the Fermi surface are at 300 K, without spin–orbit coupling. The plasma frequency is Drude's, unscreened. All electrons are taken to have one mean free path λ, which isn't calculated. Correlations that make electrons heavier are left out.", "These figures depend on the U, and this method can leave a real Mott insulator metallic.", "These are the figures of the magnetic order that is given, and can change much with that order.", "The remaining notes are on the crystal's structure and ground state.", "A non-collinear magnetic order, of which none was calculated, may be lower.", "r²SCAN+U can choose the wrong magnetic order, or give one to a crystal that really has none."], "caution": "The crystal's structure or ground state is in some doubt; see the notes after the results.", "values": {"plasma_frequency_eV": 1.54, "rms_fermi_velocity_1e5_m_per_s": 1.79, "resistivity_times_mean_free_path_1e-16_ohm_m2": 40.6, "lowest_plasma_frequency_eV": 1.23, "highest_plasma_frequency_eV": 1.91, "resistivity_times_mean_free_path_along_best_axis_1e-16_ohm_m2": 27.2, "resistivity_times_mean_free_path_along_worst_axis_1e-16_ohm_m2": 59.5, "spin_polarisation_of_current_percent": 45}, "structure": {"cell": {"a": 6.307, "b": 6.304, "c": 2.983}, "sites": [["Mn", "2a", 0, 0, 0], ["Rh", "2c", 0.5, 0, 0.5], ["O", "4h", 0.1882, 0, 0.5], ["O", "4i", 0, 0.2998, 0]], "relaxed_in": "r²SCAN+U (U = 1.7 eV on Mn)", "starting_structure": "a calculated one, made by putting other elements into a structure from the Materials Project or the Crystallography Open Database and relaxing it with the learned potential PET-OMat"}, "ground_state": {"method": "r²SCAN+U", "program": "dft", "energy_above_hull_meV_per_atom": 35, "magnetic_order": "ferrimagnetic"}, "notes_on_the_results": {"notes": ["The plasma frequency is 1.91 eV along c, 1.40 along b and 1.23 along a, with a root mean square of 1.54.", "The resistivity times λ is 27.2 × 10⁻¹⁶ Ω m² along c, 49.1 along b and 59.5 along a, with a harmonic mean of 40.6.", "The mean plasma frequency is 1.31 eV for the majority spin and 0.81 eV for the minority spin, which add in squares. In these sums the two spins have 0.23 and 0.06 states per eV and atom, with root-mean-square velocities of 1.70 and 2.11 × 10⁵ m/s. With one relaxation time, the current's spin polarisation is 45%, in favour of the majority spin.", "The remaining notes are on the crystal's structure and ground state.", "Another structure of this formula, one from Alexandria in space group I4_1md, lies 14 meV per atom below the crystal.", "The crystal comes out as a metal with its U, which suits insulators: a U favours moments, and an order of charges or orbitals that would open a gap can be missed.", "The ground state leaves out spin–orbit coupling, which is strong on Rh, and can change or remove the moments, and with them the order and any gap."]}, "run_times": {"this_property": ["r²SCAN+U single point with band energies, 3 runs (6 atoms, 1,728 k-points, spin-polarised): from 14 s (bands at 215 k-points) to 24 s (bands at 540 k-points) on 16 vCPUs (Intel Xeon), summing to 52 s.", "BoltzTraP2, band interpolation and Boltzmann transport, 2 runs (6 atoms, 4 bands): 3 s (215 irreducible k-points) and 4 s (540 irreducible k-points) on 4 vCPUs (AMD EPYC).", "Together these used 14 vCPU-minutes."]}}